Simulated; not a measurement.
{"title": "Te (adatom) + Si (top layer) → Te (top layer) + Si (adatom), on Si(001)-2×1, strained by +1.5% in its plane, with its path", "sort": "an adatom's exchange into the top layer", "process": "epitaxy on Si from the vapour, or its doping, pretreatment or contamination", "equation": "Te (adatom) + Si (top layer) → Te (top layer) + Si (adatom)", "surface": "Si(001)-2×1, strained by +1.5% in its plane: rows of dimers, eight to a cell. It is clean. Before the step it holds one adatom, in the lowest place that was found outside the top layer. The displaced atom ends wherever the lowest path that was found leaves it, which needn't be its own lowest place.", "series": [{"series": "an adatom's exchange into the top layer, as the dopant changes (crystal: Si; face: (001)-2×1; cover: none; strain: strained by +1.5% in its plane)", "what_changes": "the dopant", "here": "Te"}, {"series": "an adatom's exchange into the top layer, as the strain changes (dopant: Te; crystal: Si; face: (001)-2×1; cover: none)", "what_changes": "the strain", "here": "strained by +1.5% in its plane"}], "method": {"slab": "The slab has 7 atomic layers, and was built, before its strain, at the bulk's r²SCAN+rVV10 lattice constants. Its lowest two layers are held, as is the underside's ending of H. The top's reconstruction and cover were chosen, and weren't tested against others. For this record DFT relaxed all but the 64 held atoms of the slab's 145 (Si₁₁₂H₃₂Te), in a periodic cell of 15.61 by 15.61 Å at 90° (2.44 nm²) that is 22.5 Å high.", "dft": "Plane-wave PAW DFT in our DFT code, with a cutoff of 510 eV (around which the plane waves fade out), the single k-point (0.25, 0.25), Gaussian smearing of 0.02 eV and a dipole correction. Structures were converged on r²SCAN+rVV10's own forces, to 0.03 eV/Å unless a doubt says otherwise, by our optimiser, in which a learned potential only chooses the next point. Each energy is then a single point with a search for lower electronic states, magnetic ones included. The values in HSE06-D3(BJ), rev-vdW-DF2 and RPBE are such single points on r²SCAN+rVV10's structures, and not those methods' own minima or saddles. RPBE has no dispersion term, so can put a state that dispersion binds, as it does a large adsorbed molecule, far too high.", "search": "Paths were searched with the potential PET-MAD (PET-MAD-S 1.6, learned from r²SCAN without spin), with D3(BJ) added. It relaxed 32 chains of images to 8 given ends, and found 32 paths, repeats included. 5 of the lowest paths were then tried in DFT. The record gives one that runs downhill from the gas if there is one, and otherwise the lowest, preferring those without side reactions. Each saddle has a negative curvature in DFT, and was followed down on both sides. A lower path, or another reaction altogether, may exist.", "zero_point_terms": "They are harmonic, from the vibrations of 5 atoms at and around the reacting bonds, with all the others held. Each is for r²SCAN+rVV10's own states, and needn't suit a method whose value is between others. ", "warnings": "The optimiser's points go through the program's interface for dynamics, which can warn of a trajectory's energy whenever the search jumps to an unrelated structure. A real change of electronic state at a given structure shows against its single point, and is then listed as a doubt."}, "known_errors": ["This sort of step hasn't been checked against measurements. Where 17 of our saddles' energies from the gas were set against experiments, mostly for small molecules on silicon and metals, r²SCAN+rVV10 was off by 0.38 eV on average (70% of their mean size), and too low in 16. On the same structures the error was 0.30 eV (55%) in rev-vdW-DF2, 0.28 eV (51%) in RPBE.", "In 94 random steps of this kind, a second search with two to four times the tries found a path more than 0.1 eV lower, or one with no barrier, in 6, where barriers averaged 1.0 eV. Six slower ones hadn't ended, and neither search can find a mechanism that wasn't among its routes.", "On our structures, mostly of non-metals, VASP's single points repeated 133 of r²SCAN+rVV10's barriers to 0.008 eV on average (1% of their mean size), and 159 reaction energies to 0.012 eV (1%). A finer k-mesh moved such values by under 0.01 eV on average (under 1%), and by 0.17 eV at most.", "Energies are electronic ones, extrapolated to no smearing, with no zero-point, thermal or entropy terms and no spin–orbit coupling. They hold for this slab and coverage, and the slab's size wasn't varied for this case."], "doubts": ["Some of these results are doubtful; see the notes after them."], "reacting_bonds": {"site_and_mechanism": "the Te adatom takes a top Si atom's place, and pushes it out onto the surface"}, "outcome": "8 saddles were found on the path.", "values": [{"quantity": "barrier", "definition": "The energy of saddle 2 less that of the surface before the step. It's the path's largest rise from a minimum to a later saddle. In rev-vdW-DF2 and RPBE, another of the path's saddles or minima gives a larger value, which is the one given.", "eV": null}, {"quantity": "reverse barrier", "definition": "The energy of saddle 2 less that of the path's end. It's the largest such rise on the way back from the path's end. In rev-vdW-DF2 and RPBE, another of the path's saddles or minima gives a larger value, which is the one given.", "eV": null}, {"quantity": "reaction energy", "definition": "The energy of the path's end less that of the surface before the step. It's negative where the step releases energy. The product is the minimum in which this path ends, and may not be the lowest.", "eV": {"r²SCAN+rVV10": 0.92, "HSE06-D3(BJ)": 0.93, "rev-vdW-DF2": 0.72, "RPBE": 0.87}, "agreement": "The slab's 3 methods with dispersion agree on the sign, and span 0.21 eV, or 23% of r²SCAN+rVV10's value. RPBE, without dispersion, has the same sign as r²SCAN+rVV10.", "zero_point_term_to_add_eV": {"r²SCAN+rVV10": -0.03}}, {"quantity": "reaction energy to the lowest product found", "definition": "The same equation's energy, to the lowest product found, which DFT relaxed from a like state that this or another case had reached on the same face. This case's series take this value. In it Si11 is bonded to Si7, Si3 and Si19; Te145 is bonded to Si23, Si27 and Si12.", "eV": {"r²SCAN+rVV10": 0.44, "HSE06-D3(BJ)": 0.48, "rev-vdW-DF2": 0.5, "RPBE": 0.62}, "agreement": "The slab's 3 methods with dispersion agree on the sign, and span 0.06 eV, or 14% of r²SCAN+rVV10's value. RPBE, without dispersion, has the same sign as r²SCAN+rVV10."}], "notes": ["Where two minima follow each other on the path, the saddle between them wasn't located. They can differ in conformation or in bonding.", "No rate is given, since the barrier or the vibrations that were calculated don't support one.", "HSE06-D3(BJ)'s values are less sure, since the program warned of the surface before the step, saddle 1, saddle 2, saddle 3, saddle 4, saddle 5, saddle 6, saddle 7, saddle 8 and the path's end (dispersion reference change).", "In rev-vdW-DF2 the atoms' moments differ much from r²SCAN+rVV10's in saddle 5 and saddle 6."], "states": {"about": "All of these are r²SCAN+rVV10's, unless a key names another method. An atom's number is its place in the cell, and a bonded neighbour is any atom within about 1.3 times the sum of the covalent radii, which at a saddle can be a mere contact. Energies count from the surface before the step, with any arriving gas far away. An imaginary wavenumber is from DFT's curvature along a direction that the optimiser's model gave, so its size is a lower limit. Bader's charges are left out where their basins were doubtful, and on a slab with covalent bonds between like atoms, where their signs can mislead. Löwdin's are on another scale, and are too positive by the electrons that their orbitals miss, as their mean shows. Atoms' moments are Hirshfeld's. A slab's gap and edges are those of the whole thin slab at its k-points, surface states and underside included, so they aren't the material's own. Those points omit Γ, so they can overstate even the slab's gap, and serve only to compare states. The dipole is the whole cell's, and is positive where its positive end is on top.", "in_order": [{"state": "the surface before the step", "is": "a minimum", "energy_eV": 0.0, "bonded_neighbours_Å": {"Si12": "Si11 2.33, Si28 2.36, Si24 2.36, Te145 2.51", "Te145": "Si12 2.51, Si11 2.55"}, "loewdin_charges_e": {"Si12": 0.1, "Te145": -0.01, "mean of all atoms": 0.04}, "gap_eV": {"r²SCAN+rVV10": 0.48, "HSE06-D3(BJ)": 0.85}, "band_edges_from_the_vacuum_eV": {"r²SCAN+rVV10": {"highest_filled": -5.26, "lowest_empty": -4.78}, "HSE06-D3(BJ)": {"highest_filled": -5.43, "lowest_empty": -4.59}}, "dipole_e_Å": -0.29}, {"state": "the path's start", "is": "a minimum", "energy_eV": 0.0}, {"state": "intermediate 1", "is": "a minimum", "energy_eV": 0.13}, {"state": "saddle 1", "is": "a saddle", "energy_eV": 0.21, "imaginary_wavenumber_per_cm": 136, "bonded_neighbours_Å": {"Si12": "Si11 2.33, Si28 2.35, Si24 2.36, Te145 2.52", "Te145": "Si12 2.52, Si11 2.53"}, "loewdin_charges_e": {"Si12": 0.1, "Te145": -0.01, "mean of all atoms": 0.04}, "moments_muB": {"cell": 0.0, "Si6": -0.47, "Si14": -0.46, "Si9": -0.45, "Si5": 0.45}, "gap_eV": {"r²SCAN+rVV10": 0.56, "HSE06-D3(BJ)": 0.86}, "dipole_e_Å": -0.14}, {"state": "intermediate 2", "is": "a minimum", "energy_eV": 0.17}, {"state": "saddle 2", "is": "a saddle", "energy_eV": 2.35, "imaginary_wavenumber_per_cm": 163, "bonded_neighbours_Å": {"Si12": "Si24 2.30, Si8 2.85, Te145 2.60", "Te145": "Si11 2.43, Si12 2.60"}, "loewdin_charges_e": {"Si12": 0.03, "Te145": 0.09, "mean of all atoms": 0.04}, "moments_muB": {"cell": 0.0, "Si6": -0.47, "Si14": -0.47, "Si10": 0.45, "Si5": 0.45}, "gap_eV": {"r²SCAN+rVV10": 0.54, "HSE06-D3(BJ)": 0.84}, "dipole_e_Å": -0.15, "other_bonds_since_the_reactants": "Si8–Si12 formed, and Si11–Si12 and Si12–Si28 parted"}, {"state": "intermediate 3", "is": "a minimum", "energy_eV": 1.79, "other_bonds_since_the_reactants": "Si8–Si12 and Si24–Si28 formed, and Si8–Si24, Si11–Si12 and Si12–Si28 parted"}, {"state": "saddle 3", "is": "a saddle", "energy_eV": 2.09, "imaginary_wavenumber_per_cm": 35, "bonded_neighbours_Å": {"Si12": "Si24 2.32, Si8 2.42, Te145 2.66", "Te145": "Si11 2.44, Si12 2.66"}, "loewdin_charges_e": {"Si12": -0.03, "Te145": 0.13, "mean of all atoms": 0.04}, "moments_muB": {"cell": 0.0, "Si6": -0.47, "Si14": -0.47, "Si10": 0.45, "Si5": 0.45}, "gap_eV": {"r²SCAN+rVV10": 0.49, "HSE06-D3(BJ)": 0.76}, "dipole_e_Å": -0.17, "other_bonds_since_the_reactants": "Si8–Si12 formed, and Si11–Si12 and Si12–Si28 parted"}, {"state": "intermediate 4", "is": "a minimum", "energy_eV": 1.84, "other_bonds_since_the_reactants": "Si8–Si12 and Si28–Te145 formed, and Si11–Si12 and Si12–Si28 parted"}, {"state": "intermediate 5", "is": "a minimum", "energy_eV": 1.79, "other_bonds_since_the_reactants": "Si8–Si12 and Si28–Te145 formed, and Si11–Si12 and Si12–Si28 parted"}, {"state": "saddle 4", "is": "a saddle", "energy_eV": 1.9, "imaginary_wavenumber_per_cm": 78, "bonded_neighbours_Å": {"Si12": "Si24 2.31, Si8 2.46, Te145 2.73", "Te145": "Si11 2.59, Si12 2.73, Si28 2.73"}, "loewdin_charges_e": {"Si12": -0.06, "Te145": 0.24, "mean of all atoms": 0.04}, "moments_muB": {"cell": 0.0, "Si6": -0.46, "Si10": 0.46, "Si9": -0.44, "Si5": 0.44}, "gap_eV": {"r²SCAN+rVV10": 0.54, "HSE06-D3(BJ)": 0.82}, "dipole_e_Å": -0.23, "other_bonds_since_the_reactants": "Si8–Si12 and Si28–Te145 formed, and Si11–Si12 and Si12–Si28 parted"}, {"state": "intermediate 6", "is": "a minimum", "energy_eV": 1.88, "other_bonds_since_the_reactants": "Si8–Si12 and Si28–Te145 formed, and Si11–Si12 and Si12–Si28 parted"}, {"state": "saddle 5", "is": "a saddle", "energy_eV": 1.91, "imaginary_wavenumber_per_cm": 123, "bonded_neighbours_Å": {"Si12": "Si24 2.31, Si8 2.46, Te145 2.73", "Te145": "Si11 2.60, Si28 2.73, Si12 2.73"}, "loewdin_charges_e": {"Si12": -0.05, "Te145": 0.24, "mean of all atoms": 0.04}, "moments_muB": {"cell": 0.0, "Si10": 0.46, "Si9": -0.45, "Si16": -0.4, "Si15": 0.39}, "gap_eV": {"r²SCAN+rVV10": 0.5, "HSE06-D3(BJ)": 0.78}, "dipole_e_Å": -0.23, "other_bonds_since_the_reactants": "Si8–Si12 and Si28–Te145 formed, and Si11–Si12 and Si12–Si28 parted"}, {"state": "intermediate 7", "is": "a minimum", "energy_eV": 1.85, "other_bonds_since_the_reactants": "Si8–Si12 and Si28–Te145 formed, and Si11–Si12 and Si12–Si28 parted"}, {"state": "saddle 6", "is": "a saddle", "energy_eV": 1.87, "imaginary_wavenumber_per_cm": 128, "bonded_neighbours_Å": {"Si12": "Si24 2.31, Si8 2.46, Te145 2.73", "Te145": "Si11 2.60, Si28 2.72, Si12 2.73"}, "loewdin_charges_e": {"Si12": -0.05, "Te145": 0.23, "mean of all atoms": 0.04}, "moments_muB": {"cell": 0.0, "Si10": 0.46, "Si9": -0.45, "Si16": 0.41, "Si15": -0.4}, "gap_eV": {"r²SCAN+rVV10": 0.47, "HSE06-D3(BJ)": 0.76}, "dipole_e_Å": -0.23, "other_bonds_since_the_reactants": "Si8–Si12 and Si28–Te145 formed, and Si11–Si12 and Si12–Si28 parted"}, {"state": "intermediate 8", "is": "a minimum", "energy_eV": 1.81, "other_bonds_since_the_reactants": "Si8–Si12 and Si28–Te145 formed, and Si11–Si12 and Si12–Si28 parted"}, {"state": "saddle 7", "is": "a saddle", "energy_eV": 1.82, "imaginary_wavenumber_per_cm": 52, "bonded_neighbours_Å": {"Si12": "Si24 2.34, Si8 2.41, Te145 2.73", "Te145": "Si11 2.60, Si12 2.73, Si28 2.77"}, "loewdin_charges_e": {"Si12": -0.04, "Te145": 0.24, "mean of all atoms": 0.04}, "moments_muB": {"cell": 0.0, "Si13": 0.44, "Si14": -0.44, "Si10": 0.44, "Si9": -0.44}, "gap_eV": {"r²SCAN+rVV10": 0.48, "HSE06-D3(BJ)": 0.72}, "dipole_e_Å": -0.24, "other_bonds_since_the_reactants": "Si8–Si12 and Si28–Te145 formed, and Si11–Si12 and Si12–Si28 parted"}, {"state": "intermediate 9", "is": "a minimum", "energy_eV": 1.62, "other_bonds_since_the_reactants": "Si8–Si12, Si24–Te145 and Si28–Te145 formed, and Si11–Si12 and Si12–Si28 parted"}, {"state": "saddle 8", "is": "a saddle", "energy_eV": 2.26, "imaginary_wavenumber_per_cm": 89, "bonded_neighbours_Å": {"Si12": "Si8 2.33, Te145 2.98", "Te145": "Si24 2.65, Si28 2.73, Si11 2.73, Si12 2.98"}, "loewdin_charges_e": {"Si12": 0.03, "Te145": 0.26, "mean of all atoms": 0.04}, "moments_muB": {"cell": 0.0, "Si12": 0.57, "Si7": -0.47, "Si14": -0.47, "Si6": -0.46}, "gap_eV": {"r²SCAN+rVV10": 0.5, "HSE06-D3(BJ)": 0.8}, "dipole_e_Å": -0.22, "other_bonds_since_the_reactants": "Si8–Si12, Si24–Te145 and Si28–Te145 formed, and Si11–Si12, Si12–Si24 and Si12–Si28 parted"}, {"state": "intermediate 10", "is": "a minimum", "energy_eV": 1.05, "other_bonds_since_the_reactants": "Si7–Si12, Si8–Si12, Si24–Te145 and Si28–Te145 formed, and Si11–Si12, Si12–Si24, Si12–Si28 and Si12–Te145 parted"}, {"state": "the path's end", "is": "a minimum", "energy_eV": 0.92, "bonded_neighbours_Å": {"Si12": "Si7 2.29, Si8 2.30", "Te145": "Si24 2.63, Si28 2.65, Si11 2.73"}, "loewdin_charges_e": {"Si12": 0.09, "Te145": 0.24, "mean of all atoms": 0.04}, "gap_eV": {"r²SCAN+rVV10": 0.34, "HSE06-D3(BJ)": 0.68}, "dipole_e_Å": -0.29, "other_bonds_since_the_reactants": "Si7–Si12, Si8–Si12, Si24–Te145 and Si28–Te145 formed, and Si11–Si12, Si12–Si24, Si12–Si28 and Si12–Te145 parted"}]}, "structures": {"about": "Positions in Å of the reacting groups and the atoms that hold them, with the vacuum along +z. The slab is periodic in its plane, so two bonded atoms may be printed a cell apart. The minima and saddles are r²SCAN+rVV10's.", "the path's start": "Si7 8.44 3.90 15.14; Si8 10.65 3.85 14.45; Si11 8.50 7.80 14.72; Si12 10.84 7.80 14.74; Si24 11.61 5.84 13.68; Si28 11.61 9.77 13.68; Te145 9.70 7.80 16.97", "saddle 1": "Si7 8.77 3.88 14.56; Si8 11.02 3.86 14.87; Si11 8.57 7.85 14.75; Si12 10.90 7.81 14.75; Si24 11.60 5.81 13.70; Si28 11.61 9.78 13.68; Te145 9.74 7.82 16.99", "saddle 2": "Si7 8.91 3.93 14.45; Si8 11.15 3.97 15.03; Si11 8.17 7.84 14.79; Si12 11.79 6.67 15.66; Si24 11.55 5.81 13.55; Si28 11.69 9.52 13.88; Te145 9.64 7.70 16.71", "saddle 3": "Si7 8.70 3.90 14.52; Si8 10.97 3.94 14.84; Si11 8.09 7.81 14.87; Si12 11.85 5.92 15.92; Si24 11.67 5.95 13.60; Si28 11.66 9.59 13.79; Te145 9.99 7.77 16.39", "saddle 4": "Si7 8.76 4.00 14.40; Si8 11.00 3.95 14.92; Si11 7.97 7.88 15.23; Si12 12.10 5.98 15.77; Si24 11.72 5.76 13.50; Si28 11.52 9.69 13.76; Te145 10.49 8.18 15.78", "saddle 5": "Si7 8.76 4.00 14.41; Si8 11.00 3.95 14.93; Si11 7.98 7.87 15.25; Si12 12.11 5.98 15.77; Si24 11.73 5.76 13.50; Si28 11.52 9.72 13.75; Te145 10.51 8.18 15.77", "saddle 6": "Si7 8.75 4.01 14.41; Si8 11.00 3.96 14.93; Si11 7.98 7.87 15.25; Si12 12.12 5.98 15.76; Si24 11.73 5.75 13.50; Si28 11.51 9.72 13.75; Te145 10.50 8.18 15.77", "saddle 7": "Si7 8.63 3.96 14.61; Si8 10.91 3.94 14.93; Si11 8.03 7.83 15.24; Si12 12.14 5.81 15.80; Si24 11.74 5.76 13.50; Si28 11.52 9.82 13.73; Te145 10.59 8.05 15.64", "saddle 8": "Si7 8.62 3.96 14.75; Si8 10.97 3.86 14.83; Si11 8.27 7.76 15.25; Si12 11.28 5.21 16.71; Si24 11.55 5.76 13.56; Si28 11.58 9.92 13.63; Te145 11.00 7.77 15.20", "the path's end": "Si7 8.47 3.94 14.86; Si8 11.05 3.88 14.89; Si11 8.33 7.74 15.27; Si12 9.75 4.89 16.51; Si24 11.63 5.77 13.61; Si28 11.58 9.86 13.65; Te145 11.06 7.78 15.21"}, "notes_on_the_results": {"doubts": ["In at least one state a bare dimer is flat, with opposed spins, where the clean face's are buckled. ", "The program warned of the lowest product in HSE06-D3(BJ) (dispersion reference change).", "The program warned of the electronic state or energy of saddle 5 (unconfirmed state).", "The program warned of the electronic state or energy of saddle 8 (changed order)."]}, "run_times": ["relaxations with the learned potential PET-MAD and D3(BJ), 5 runs (145 atoms): 114 to 367 s each on 8 vCPUs (AMD EPYC).", "r²SCAN+rVV10 relaxation in our DFT code, with the learned potential PET-MAD choosing the steps, 9 runs (145 atoms): 87 to 529 s each on 16 vCPUs (AMD EPYC, Intel Xeon, Intel Xeon 6975P-C).", "r²SCAN+rVV10 single point in our DFT code, with a search for lower electronic states, 46 runs (145 atoms): 129 to 1,414 s each on 16 vCPUs (AMD EPYC, AMD EPYC 9755, Intel Xeon, Intel Xeon 6975P-C).", "search for the step's paths with the learned potential PET-MAD and D3(BJ) (145 atoms): 6,397 s on 16 vCPUs (AMD EPYC).", "r²SCAN+rVV10 search for saddles and their ends in our DFT code, with the learned potential PET-MAD choosing the steps, 8 runs (145 atoms): 5,604 to 52,027 s each on 16 vCPUs (AMD EPYC, Intel Xeon).", "rev-vdW-DF2 single point in our DFT code, with a search for lower electronic states, 2 runs (145 atoms): 202 to 235 s each on 16 vCPUs (AMD EPYC, Intel Xeon).", "RPBE single point in our DFT code, with a search for lower electronic states, 2 runs (145 atoms): 115 to 165 s each on 16 vCPUs (AMD EPYC, Intel Xeon).", "HSE06-D3(BJ) single point in our DFT code, with a search for lower electronic states, 2 runs (145 atoms): 23 s each on one H100.", "rev-vdW-DF2 single points on 9 structures in our DFT code, with a search for lower electronic states (145 atoms): 3,514 s on 16 vCPUs (AMD EPYC).", "RPBE single points on 9 structures in our DFT code, with a search for lower electronic states (145 atoms): 2,566 s on 16 vCPUs (AMD EPYC).", "HSE06-D3(BJ) single points on 9 structures in our DFT code, with a search for lower electronic states (145 atoms): 271 s on one H100.", "r²SCAN+rVV10 force constants by finite differences in our DFT code, 10 runs (145 atoms): 548 to 2,729 s each on 16 vCPUs (AMD EPYC, Intel Xeon)."]}